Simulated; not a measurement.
{"reaction": "Pt(guan)2 → Pt(guan) + guan", "what": "Loss of guan from bis(N,N'-diisopropyl-2-dimethylamidoguanidinato)platinum as a radical, in the gas", "ligands": {"guan": "N,N'-diisopropyl-2-dimethylamidoguanidinato"}, "about": "Each species is calculated as one uncharged molecule in vacuum, in its lowest form found, whatever its form in a real solid, liquid or vapour. Molecules are chosen to fill series, and some have never been made.", "series": ["Loss of guan from M(guan)2 as a radical, in the gas", "Loss of X from PtX2 as a radical, in the gas"], "method": {"program": "The DFT code, in Gaussian basis sets, with all electrons and scalar relativity (X2C).", "structures": "Shapes, conformers and spins were searched with the learned potential OrbMol-v2. The lowest few of each spin were then relaxed in PBE0-D3(BJ), which also gave the harmonic vibrations. That used x2c-TZVPPall on C and H, and the energies' basis on other atoms.", "energies": "Single points on those structures, each with a search for lower electronic states, in x2c-TZVPPall (quadruple zeta from K on) with added diffuse functions, and with no counterpoise correction. Open shells are unrestricted, and so is a singlet where that lowers it. Each species has the spin that is lowest in ωB97M-V, which is the main method. ωB97M(2) is a double hybrid. Its second-order term can fail badly for a partly filled d shell, above all in the first row.", "thermal_terms": "An ideal gas at 1 bar, of rigid rotors with PBE0-D3(BJ)'s unscaled harmonic vibrations. The entropy of modes under about 100 cm⁻¹ is damped by Grimme's formula. Only one conformer counts, so entropies and free energies of floppy molecules are rough. All the methods share these terms, and the spin–orbit shift.", "charges_and_bond_orders": "Intrinsic charges and spin populations come from the DFT code's own form of intrinsic atomic orbitals, and bond orders are Wiberg–Mayer indices in similar orbitals.", "spin_orbit_coupling": "Its shift is that of self-consistent two-component PBE0, in a triple-zeta basis with spin–orbit core potentials on heavy atoms. A light degenerate radical has its first-order lowering instead, and a free F, Cl or Br atom has its hydride's shift plus that lowering (an atom's from the DFT code's built-in PBE atom)."}, "check_against_measurements": "This reaction counts as unchecked, as the check had too few cases like it. On 30 measured transition metals' bond enthalpies (nearly all to F, Cl or methyl, and none of them to Zr or Hf), ωB97M-V is off by a mean of 18 kJ/mol (4.8%), and passes the marks that were set beforehand.", "check_of_the_search": "Of 139 random reactions that were searched again, with 2.5 times the effort and other random starts, 0 of 263 species and 2 of 32 saddles came out over 4 kJ/mol lower. The largest fall in a barrier was 41 kJ/mol (13%). The reaction enthalpies moved by a mean of 0.1 kJ/mol (0.04%). That leaves out 1 whose repeat hadn't ended.", "products_less_reactants": {"enthalpy_at_298_K_kJ_per_mol": {"ωB97M-V": 455.9, "PBE0-D3(BJ)": 451.0, "r²SCAN-D4": 439.0, "ωB97M(2)": 481.9}, "agreement": "The 4 values agree on its sign. They span 43 kJ/mol, or 9% of ωB97M-V's.", "its_parts_kJ_per_mol": {"ωB97M-V electronic energy": 473.1, "spin–orbit shift": -2.7, "PBE0-D3(BJ) zero-point energy": -16.1, "heating to 298 K": 1.7}, "PBE0-D3(BJ)_entropy_at_298_K_J_per_mol_K": 253, "ωB97M-V_Gibbs_energy_at_1_bar_kJ_per_mol": {"298 K": 380, "500 K": 329, "700 K": 279}, "D3(BJ)_dispersion's_part_of_PBE0's_value_kJ_per_mol": 43.6}, "the_broken_bond_in_PBE0-D3(BJ)": {"ligand": "guan", "binds": "by 2 of its 2 possible donor atoms", "distances_Å": {"Pt–N": [2.053, 2.07]}, "sum_of_those_bonds'_orders": 0.91, "ligand's_intrinsic_charge_e": -0.31, "ligand's_Bader_charge_e": -0.35, "electronic_energy_to_part_the_unrelaxed_fragments_kJ_per_mol": 564, "their_relaxation_afterwards_kJ_per_mol": {"the rest": -6, "the ligand": -90}}, "ceilings_on_the_rate": {"method": "A rough ceiling, as no path was searched: the equilibrium constant, times the rate at which the two products would rejoin if every collision of hard spheres 5 Å across did so, and at most kT/h. A barrier to rejoining, a change of spin or the need to line up makes the real rate lower, perhaps by powers of ten. It's the forward rate alone, in the high-pressure limit, so a small molecule at a reactor's pressure can be far slower, and a surface far faster. The rates aren't checked against measurements, and an error of 10 kJ/mol changes one 8-fold at 300 °C. The methods share their entropies, whose error can be tenfold too, and isn't in the spread.", "200 °C": {"log10_of_the_rate_per_s": {"ωB97M-V": -27.5, "PBE0-D3(BJ)": -27.0, "r²SCAN-D4": -25.7, "ωB97M(2)": -30.4}, "spread_across_methods_in_powers_of_ten": 4.7, "in_ωB97M-V": {"set_by": "the products' parting", "ΔH_kJ_per_mol": 455, "log10_of_the_prefactor_of_exp(−ΔH/RT)_per_s": 22.6}}, "300 °C": {"log10_of_the_rate_per_s": {"ωB97M-V": -18.8, "PBE0-D3(BJ)": -18.4, "r²SCAN-D4": -17.3, "ωB97M(2)": -21.2}, "spread_across_methods_in_powers_of_ten": 3.9, "in_ωB97M-V": {"set_by": "the products' parting", "ΔH_kJ_per_mol": 454, "log10_of_the_prefactor_of_exp(−ΔH/RT)_per_s": 22.5}}, "400 °C": {"log10_of_the_rate_per_s": {"ωB97M-V": -12.7, "PBE0-D3(BJ)": -12.3, "r²SCAN-D4": -11.4, "ωB97M(2)": -14.7}, "spread_across_methods_in_powers_of_ten": 3.3, "in_ωB97M-V": {"set_by": "the products' parting", "ΔH_kJ_per_mol": 453, "log10_of_the_prefactor_of_exp(−ΔH/RT)_per_s": 22.4}}}, "species": [{"species": "Pt(guan)2", "name": "bis(N,N'-diisopropyl-2-dimethylamidoguanidinato)platinum", "formula": "C18H40N6Pt", "spin": "singlet", "spins_tried": ["singlet", "triplet"], "starts_relaxed": {"by the learned potential": 86, "by DFT, until clearly higher": 4}, "in_PBE0-D3(BJ)": {"bonds_to_the_centre": [{"ligand": "guan", "count": 2, "binds": "by 2 of its 2 possible donor atoms", "distances_Å": {"Pt–N": [2.052, 2.062]}, "sum_of_those_bonds'_orders": 0.92, "ligand's_intrinsic_charge_e": -0.3}], "angles_degrees": {"N–Pt–N": [64, 116, 174, 177]}, "centre's_charge_e": {"intrinsic": 0.6, "Bader": 0.68}, "dipole_moment_D": 0.61, "highest_filled_level_eV": -4.95, "orbital_gap_eV": 4.7, "zero_point_energy_kJ_per_mol": 1526.9, "entropy_at_298_K_J_per_mol_K": 820, "strongest_harmonic_infrared_bands_[cm⁻¹,km/mol]": [[1091, 238], [1550, 728], [1608, 539], [1620, 401], [3008, 367]], "atoms_Å": "Pt 0.000 0.000 0.000; C 0.965 2.808 -2.050; C 1.934 2.298 -0.990; C 1.792 3.097 0.284; N 1.723 0.883 -0.711; C 1.837 0.000 -1.710; N 2.852 -0.009 -2.627; C 4.161 0.480 -2.294; C 2.635 -0.380 -3.999; N 0.830 -0.853 -1.671; C 0.925 -2.230 -2.116; C 0.924 -3.169 -0.918; C -0.183 -2.570 -3.099; H 1.129 3.869 -2.253; H 1.080 2.260 -2.988; H -0.062 2.670 -1.704; H 2.955 2.439 -1.365; H 1.994 4.155 0.102; H 2.479 2.738 1.052; H 0.772 2.998 0.658; H 4.918 -0.244 -2.613; H 4.236 0.606 -1.216; H 4.385 1.437 -2.780; H 2.963 0.431 -4.660; H 1.575 -0.549 -4.170; H 3.186 -1.285 -4.278; H 1.886 -2.353 -2.627; H 1.778 -2.962 -0.271; H 0.021 -3.026 -0.323; H 0.975 -4.212 -1.242; H -1.161 -2.422 -2.642; H -0.112 -3.611 -3.422; H -0.137 -1.933 -3.984; C 0.092 2.457 3.397; C -0.034 0.977 3.059; C 1.331 0.304 3.059; N -0.723 0.728 1.797; C -1.782 -0.080 1.765; N -2.747 -0.148 2.735; C -3.139 1.010 3.491; C -3.381 -1.389 3.086; N -1.762 -0.816 0.664; C -2.970 -1.228 -0.027; C -2.983 -2.726 -0.292; C -3.140 -0.432 -1.313; H 0.775 2.959 2.715; H -0.871 2.965 3.342; H 0.483 2.578 4.410; H -0.630 0.509 3.851; H 1.941 0.688 2.240; H 1.851 0.486 4.003; H 1.230 -0.772 2.915; H -2.718 1.901 3.031; H -2.807 0.964 4.535; H -4.230 1.101 3.488; H -3.288 -1.565 4.164; H -4.448 -1.397 2.835; H -2.893 -2.208 2.564; H -3.821 -0.992 0.620; H -2.143 -3.014 -0.922; H -2.907 -3.294 0.637; H -3.904 -3.021 -0.800; H -2.275 -0.573 -1.963; H -4.040 -0.744 -1.848; H -3.213 0.634 -1.095"}}, {"species": "Pt(guan)", "name": "(N,N'-diisopropyl-2-dimethylamidoguanidinato)platinum", "formula": "C9H20N3Pt", "spin": "doublet", "⟨S²⟩_in_ωB97M-V": 0.756, "spins_tried": ["doublet", "quartet"], "starts_relaxed": {"by the learned potential": 38, "by DFT, until clearly higher": 4}, "in_PBE0-D3(BJ)": {"bonds_to_the_centre": [{"ligand": "guan", "count": 1, "binds": "by 2 of its 2 possible donor atoms", "distances_Å": {"Pt–N": [2.014, 2.166]}, "sum_of_those_bonds'_orders": 1.16, "ligand's_intrinsic_charge_e": -0.24}], "angles_degrees": {"N–Pt–N": [64]}, "centre's_charge_e": {"intrinsic": 0.24, "Bader": 0.23}, "centre's_intrinsic_spin_population": 0.69, "dipole_moment_D": 3.1, "highest_filled_level_eV": -4.73, "orbital_gap_eV": 2.86, "zero_point_energy_kJ_per_mol": 758.4, "entropy_at_298_K_J_per_mol_K": 561, "strongest_harmonic_infrared_bands_[cm⁻¹,km/mol]": [[1492, 199], [1510, 215], [1604, 345], [3014, 142], [3119, 119]], "atoms_Å": "Pt 0.000 0.000 0.000; C -1.955 -2.827 0.676; C -2.233 -1.561 1.474; C -1.526 -1.579 2.814; N -1.834 -0.372 0.743; C -2.498 0.098 -0.327; N -3.861 0.151 -0.371; C -4.575 0.131 -1.618; C -4.640 0.425 0.810; N -1.674 0.504 -1.278; C -1.912 1.638 -2.150; C -2.191 2.909 -1.359; C -0.699 1.805 -3.047; H -2.273 -3.715 1.228; H -0.885 -2.903 0.470; H -2.480 -2.807 -0.281; H -3.312 -1.505 1.655; H -1.809 -2.459 3.393; H -0.444 -1.600 2.657; H -1.763 -0.684 3.392; H -5.479 -0.473 -1.502; H -4.877 1.131 -1.952; H -3.956 -0.327 -2.387; H -3.976 0.634 1.645; H -5.271 1.305 0.642; H -5.295 -0.413 1.074; H -2.773 1.441 -2.801; H -3.085 2.802 -0.741; H -1.348 3.123 -0.697; H -2.336 3.761 -2.026; H 0.182 2.026 -2.438; H -0.846 2.624 -3.754; H -0.504 0.888 -3.604"}}, {"species": "guan", "name": "the neutral radical of the N,N'-diisopropyl-2-dimethylamidoguanidinato ligand", "formula": "C9H20N3", "smiles": "CC(C)[N]C(=NC(C)C)N(C)C", "spin": "doublet", "⟨S²⟩_in_ωB97M-V": 0.786}], "run_times": ["search over shapes, conformers and spins, with the learned potential OrbMol-v2, 3 runs (32 to 65 atoms): 223 to 1,041 s each on 4 vCPUs (AMD EPYC, Intel Xeon).", "PBE0-D3(BJ) relaxations and vibrations, in the DFT code (65 atoms): 152 s on one H200.", "single points in four functionals, with PBE0's charges and bond orders, in the DFT code (65 atoms): 62 s on one H200.", "PBE0-D3(BJ) relaxations and vibrations, in the DFT code, 2 runs (32 to 33 atoms): 231 to 2,267 s each on 16 vCPUs (AMD EPYC).", "single points in four functionals, with PBE0's charges and bond orders, in the DFT code, 2 runs (32 to 33 atoms): 90 to 641 s each on 16 vCPUs (AMD EPYC).", "PBE0 single points without and with spin–orbit coupling, in the DFT code (65 atoms): 243 s on 32 vCPUs (Intel Xeon).", "PBE0 single points without and with spin–orbit coupling, in the DFT code (33 atoms): 334 s on 16 vCPUs (AMD EPYC).", "PBE0 single points without and with spin–orbit coupling, in the DFT code (32 atoms): 229 s on 8 vCPUs (AMD EPYC).", "PBE0-D3(BJ) single points of the two unrelaxed fragments, in the DFT code (33 atoms): 56 s on 16 vCPUs (AMD EPYC)."]}